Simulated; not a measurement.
{"film": "amorphous Zn₂SiO₄", "guest": "Pb", "method": "Plane-wave PAW DFT in our DFT code, at Γ, in fixed periodic cells with one added atom of the guest. Many starts were proposed by a learned potential, and r²SCAN found every structure here, with a cutoff of 330 eV, coarse grids and a held total spin. Energies are single points at those structures, with a free spin and the program's search for lower electronic states, in r²SCAN, r²SCAN+rVV10 and PBEsol at 570 eV, and in HSE06 and DD-PBE0 at 510 eV. (The cutoffs are smooth, and the program's warnings quote their upper ends, 10% higher.) Another method may prefer another site, spin or path than r²SCAN's. DD-PBE0 is PBE0 with 1/ε∞ of exact exchange, here 0.32. A full shell with a wide gap was tested for a magnetic state only in r²SCAN. There is no spin–orbit coupling, and no thermal or zero-point term. A cell's highest filled and lowest empty Kohn–Sham levels are given where they lie at the guest, shifted for its images, which can put them outside the gap.", "cells": "The film is modelled by 5 periodic cells, with no surface, which were chosen from 8 for a low energy and a wide gap. They were quenched from the melt, with springs to keep hot anions from pairing: 5 by the learned potential NEP89, under 1 GPa, at a median of about 8 K/ps. The learned potential PET-MAD-S 1.6 then annealed each briefly and kept whichever of 320 or more local disturbances lowered it, and r²SCAN+rVV10 relaxed it to zero stress. This record uses 2 of them.", "check_against_measurements": "We found no measured energy of solution or charge level to check these against. Ten ions' bonds in silica, two silicate glasses and As₂Se₃ were a mean of 3.7% from those in X-ray absorption, and mostly too long, which missed our mark of 3%. The measured ions have compensating charges nearby, which these lack, and six are in a glass of another composition.", "known_errors": "Cells scatter by a median 0.14 eV, and in 10 trials another seed's first search moved the stablest energy by a mean of 0.15 eV (each about 6% of a typical one), and at worst by 0.65 eV. In cells four times as large, 9 energies at charge +1 moved by a mean of 0.02 eV (about 1%), 16 at +2 by 0.10 eV (2%), and 10 at higher charges by 0.25 eV (5%), and at worst by 0.53 eV. About a tenth of charged sites have a potential that is centred away from the guest, and can be further off. VASP's r²SCAN, at the same structures, differed from 21 energies of solution by a mean of 0.04 eV (1.5%). A search twice as hard found a site over 0.1 eV lower for 16 of 81 charges, and ended that much higher for 3. Real films have rarer and deeper sites, and other defects, than a few small cells do, and their density may differ.", "film_alone": {"atoms_in_a_cell": {"O": 64, "Si": 16, "Zn": 32}, "density_g_per_cm3": 4.56, "r²SCAN_permittivity_at_Γ_as_a_median_of_three_cells": {"static": 9.92, "optical": 3.15}, "gap_at_Γ_eV": {"r²SCAN": 2.85, "PBEsol": 2.27, "HSE06": 4.15, "DD-PBE0": 5.62}}, "definitions": "An energy of solution is that of moving one atom from its own crystal (fcc Pb, relaxed in each semilocal method on a dense mesh), or from the vacuum, to the lowest site found in a cell. Any electrons go to or from the middle of that method's gap. A real contact sets another Fermi level, and each eV higher adds the charge × 1 eV, so a negative energy needn't mean that the metal dissolves. A charge is the whole cell's, and needn't be the guest's oxidation state. Its images are corrected by Kumagai and Oba's scheme. Charges from 0 to +4 were tried. A learned potential relaxed over 100 starts in a cell, in its voids and its bonds, and at each charge r²SCAN relaxed the lowest few and some others. In cell 1 r²SCAN also started from low sites found there for Ca, Mn and Ag. In cell 2 r²SCAN also started from low sites found there for Sn, Ag and Ca. The guest replaces no atom, so a slow reaction with the film could end lower. A charge has values only if r²SCAN leaves no loose electron, hole or spin in the film in at least half of the cells, though the film's own bonds may take up or give a pair of electrons. A level under 0 or over the gap lies in a band. Two of the film's atoms count as bonded up to 0.33 Å over their covalent radii's sum, unless both are Si, Ge, B or P and they share two or more N, O or C neighbours. A bond is listed as broken or made only if their distance also changes by over 0.5 Å, and a metal's contacts with metals, Si or Ge aren't listed.", "references'_moments_μB": {"the_free_atom": 2.0}, "methods_agree_on": {"the_stablest_charge": true, "the_sign_from_its_crystal": true, "the_sign_from_the_free_atom": true}, "charges_with_no_value": {"+1": "In r²SCAN an electron lies in the film, away from the guest, in most or all of the cells.", "+3": "In r²SCAN a hole lies in the film, or in a new bond between its anions, in most or all of the cells."}, "doubts": ["Some of these results are doubtful; see the notes after them."], "notes_on_the_results": {"doubts": ["At charge 0 in cell 2, in r²SCAN, r²SCAN+rVV10, PBEsol, HSE06 and DD-PBE0, an electron lies in the film, away from the guest.", "At charge 0 in cell 2, the program questions the state or energy in HSE06 and DD-PBE0 (gap_may_close).", "At charge 0 in cell 2, the film ends 0.21 eV lower in r²SCAN once the guest is taken out again, and that gain isn't counted.", "At charge 0, the cells' sites rank quite differently in HSE06 and DD-PBE0 than in r²SCAN, so the mean there is probably too high, and its levels unsure.", "At charge +2 in cell 2, the film ends 0.21 eV lower in r²SCAN once the guest is taken out again, and that gain isn't counted.", "At charge +4 in cell 1, the film ends 0.78 eV lower in r²SCAN once the guest is taken out again, and that gain isn't counted."]}, "run_times": ["the guest's starting places, by geometry alone, 2 runs: 5 to 7 s each on 4 vCPUs (AMD EPYC 9755).", "relaxations with a learned potential, and not DFT, 20 runs (113 atoms): 5 to 26 s each on one shared H100.", "relaxations at each charge, in r²SCAN at the searches' cutoff, in our DFT code, 2 runs (113 atoms): 93 to 117 s each on one H100.", "relaxations at each charge, in r²SCAN at the searches' cutoff, in our DFT code, 12 runs (113 atoms): 159 to 631 s each on 4 vCPUs (AMD EPYC 9755).", "relaxations of the film with the guest taken out, in r²SCAN at the searches' cutoff, in our DFT code, 10 runs (112 atoms): 137 to 1,176 s each on 4 vCPUs (AMD EPYC 9755).", "single points in r²SCAN, with the search for lower states, in our DFT code, 10 runs (112 atoms): 71 to 289 s each on 8 vCPUs (AMD EPYC 9755).", "single points in r²SCAN, then r²SCAN+rVV10, then PBEsol, with the search for lower states, in our DFT code, 12 runs (112 to 113 atoms): 65 to 921 s each on 8 vCPUs (AMD EPYC, AMD EPYC 9755).", "single points in HSE06, then DD-PBE0, with the search for lower states, in our DFT code, 2 runs (112 atoms): 13 to 15 s each on one H200.", "single points in HSE06, then DD-PBE0, with the search for lower states, in our DFT code, 10 runs (113 atoms): 16 to 65 s each on one H100.", "the free atom in r²SCAN, in our DFT code (1 atoms): 520 s on 8 vCPUs (AMD EPYC).", "the free atom in r²SCAN+rVV10, in our DFT code (1 atoms): 533 s on 8 vCPUs (AMD EPYC).", "the free atom in PBEsol, in our DFT code (1 atoms): 472 s on 8 vCPUs (AMD EPYC).", "the free atom in HSE06, in our DFT code (1 atoms): 110 s on 8 vCPUs (AMD EPYC).", "the free atom in DD-PBE0, in our DFT code (1 atoms): 134 s on 8 vCPUs (AMD EPYC 9755).", "the guest's own crystal, relaxed in r²SCAN, in our DFT code (1 atoms): 16 s on 8 vCPUs (AMD EPYC).", "the guest's own crystal, relaxed in r²SCAN+rVV10, in our DFT code (1 atoms): 16 s on 8 vCPUs (AMD EPYC).", "the guest's own crystal, relaxed in PBEsol, in our DFT code (1 atoms): 12 s on 8 vCPUs (AMD EPYC)."]}